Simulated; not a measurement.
{"formula": "BaCuBiAs", "space_group": "P4/nmm", "property": "electric field gradients and quadrupole couplings", "method": {"name": "r²SCAN+rVV10", "program": "dft", "known_error": "In our tests on 74 crystals, 83 quadrupole couplings of various elements lay typically 10% from the measured ones, and within 25% four times in five, though small ones can be far off."}, "notes": ["The gradients are for atoms at rest. Vzz is the tensor's principal value of largest size. A coupling is the size of eQVzz/h, for the isotope's tabulated quadrupole moment Q (Stone, IAEA, INDC(NDS)-0833, 2021, and for Bi arXiv:2503.19488). The gradients are calculated with harder PAW data than usual, which can change the gradients at elements other than Bi by about a tenth.", "Spin–orbit coupling is left out, which can move the gradients at and beside Bi. In our tests it moved some heavy elements' by next to nothing, and Bi's in Bi₂Se₃ by over half."], "caution": "Some of these results are doubtful; see the notes after them.", "structure": {"origin_choice": 2, "cell": {"a": 4.378, "c": 11.36}, "sites": [["Ba", "2c", 0.25, 0.25, 0.2276], ["Cu", "2a", 0.75, 0.25, 0], ["Bi", "2b", 0.75, 0.25, 0.5], ["As", "2c", 0.25, 0.25, 0.8935]], "relaxed_in": "r²SCAN+rVV10", "starting_structure": "a calculated one from the Alexandria database"}, "values": {"sites": {"Ba": {"Vzz_1e21_V_per_m2": -0.87, "asymmetry": 0.0, "isotope": "137Ba", "quadrupole_coupling_size_MHz": 4.97, "highest_NQR_line_MHz": 2.49}, "Cu": {"Vzz_1e21_V_per_m2": -0.21, "asymmetry": 0.0, "isotope": "63Cu", "quadrupole_coupling_size_MHz": 1.12, "highest_NQR_line_MHz": 0.562}, "Bi": {"Vzz_1e21_V_per_m2": -84.4, "asymmetry": 0.0, "Vzz_axis": "along c", "isotope": "209Bi", "quadrupole_coupling_size_MHz": 862, "highest_NQR_line_MHz": 144}, "As": {"Vzz_1e21_V_per_m2": 3.24, "asymmetry": 0.0, "isotope": "75As", "quadrupole_coupling_size_MHz": 24.4, "highest_NQR_line_MHz": 12.2}}}, "ground_state": {"method": "r²SCAN+rVV10", "program": "dft", "energy_above_hull_meV_per_atom": 38, "magnetic_order": "none"}, "notes_on_the_results": {"notes": ["By Löwdin's projections, Bi's p orbital along the axis of Vzz holds 1.38 electrons, and the two across it 0.96 each on average. These counts move charge from anions to cations, so they compare only between sites with like neighbours, and to about 0.03 electron. In our tests such counts followed large changes of a gradient, but not always those of about 10%.", "At Ba, Cu and As, a coarser mesh of k-points may change the gradient by up to a quarter, or by 0.04 × 10²¹ V/m² where it is small."]}, "run_times": {"this_property": ["r²SCAN+rVV10 single point with electric field gradients, 2 runs (8 atoms, 800 eV cutoff): 30 s (864 k-points) and 46 s (1,690 k-points) on 16 vCPUs (AMD EPYC).", "r²SCAN+rVV10 single point (8 atoms, 384 k-points): 31 s on 4 vCPUs (AMD EPYC).", "Together these used 22 vCPU-minutes."]}}